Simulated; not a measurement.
{"formula": "Cs3Y2BiSe6", "space_group": "C2/m", "property": "refractive index and optical absorption", "method": {"name": "r²SCAN with spin–orbit coupling, by independent particles, with the shift that would give HSE06's gap without the coupling, and without excitons, local fields or phonons", "program": "dft", "known_error": "In our tests it missed 15 measured gaps of compounds of Tl, Pb or Bi by 0.4 eV on average, mostly too low, and eight refractive indices were 4% too high."}, "notes": ["Each transition is smeared by 0.1 eV, which limits how well an onset is placed.", "The remaining notes are on the crystal's structure and ground state.", "Without spin–orbit coupling, the gap in r²SCAN+rVV10 of a compound of Pb, Bi or Po can be far wider than the real one, as it is in PbTe and Bi₂Te₃.", "With spin–orbit coupling a gap in r²SCAN+rVV10 is usually too narrow, so it needn't be nearer the real one than the gap without."], "structure": {"cell": {"a": 7.367, "b": 12.755, "c": 8.659, "beta": 106.45}, "sites": [["Cs", "2a", 0, 0, 0], ["Cs", "4g", 0, 0.3359, 0], ["Y", "4h", 0, 0.1669, 0.5], ["Bi", "2d", 0, 0.5, 0.5], ["Se", "4i", 0.222, 0, 0.6882], ["Se", "8j", 0.2334, 0.3297, 0.6892]], "relaxed_in": "r²SCAN+rVV10", "starting_structure": "a calculated one from the Alexandria database"}, "values": {"refractive_index_at_long_wavelengths": 2.49, "electronic_permittivity": 6.2, "refractive_index_at_589_nm": 2.77, "refractive_index_at_589_nm_by_polarisation": {"perpendicular to the ab plane": 2.61, "along b": 2.84, "along a": 2.84}, "birefringence_at_long_wavelengths": 0.14, "birefringence_at_589_nm": 0.23, "abbe_number": null, "onset_of_direct_absorption_at_1_per_μm_eV": 2.7, "onset_above_band_gap_eV": 0.03, "onset_of_direct_absorption_at_10_per_μm_eV": 2.74, "direct_absorption_at_589_nm_per_μm": 0, "efficiency_of_an_ideal_solar_cell_0.5_μm_thick_by_direct_absorption_percent": 8.7}, "ground_state": {"method": "r²SCAN+rVV10", "program": "dft", "energy_above_hull_meV_per_atom": 0, "magnetic_order": "none"}, "notes_on_the_results": {"notes": ["Every transition is moved up by 0.42 eV, which without the coupling would make the least direct gap 3.36 eV, as in HSE06. The coupling narrows r²SCAN's least direct gap by 0.66 eV, to 2.28 eV, which the shift makes 2.70 eV. It narrows r²SCAN's band gap by 0.32 eV, and the same change turns the 2.99 eV in HSE06 into 2.68 eV.", "All polarisations reach 1 per μm together, at 2.70 eV.", "Up to 10 eV, the mean ε₂, smoothed by 0.1 eV, has peaks of 6.3 at 3.5 eV, 8.6 at 4.8 eV and 6.1 at 6.2 eV.", "The mean index rises by 0.3980 from 656 to 486 nm, for an Abbe number of 4.4, which doesn't count, since the crystal absorbs at or near those wavelengths.", "Sunlight (AM1.5G) offers 4.2 mA/cm² above the band gap of 2.68 eV, of which a film 500 nm thick on a mirror, with no reflection at its front, absorbs 4.0. With only the radiative loss of a perfect absorber with that gap, a film's efficiency would be 8.7%.", "Without the coupling, by the same functional and shift, absorption would reach 1 per μm at 3.36 eV, which is 0.37 eV above its band gap of 2.99 eV; the spread between polarisations would be 0.09 eV; the index at 589 nm would be 2.64; the Abbe number would be 9.4; a film's efficiency would be 1.6%."]}, "run_times": {"this_property": ["r²SCAN single point, 2 runs (12 atoms): 10 s (3×3×3 k-mesh) and 30 s (100 k-points) on 4 vCPUs.", "r²SCAN single point with band energies, 2 runs (12 atoms, 3×3×3 k-mesh): 10 s (bands at 78 k-points) and 10 s (bands at 64 k-points) on 16 vCPUs (AMD EPYC).", "r²SCAN single point with band energies (12 atoms, 3×3×3 k-mesh, bands at 34 k-points): 41 s on 4 vCPUs (Intel Xeon).", "HSE06 single point with band energies (12 atoms, 3×3×3 k-mesh, bands at 7 k-points): 21 s on 16 vCPUs (AMD EPYC).", "r²SCAN+SOC single point with band energies (12 atoms, 3×3×3 k-mesh, with a search for the band edges over many further k-points): 11 s on 16 vCPUs (AMD EPYC).", "r²SCAN+SOC single point with independent-particle optics (12 atoms, 100 k-points, 800-point k-mesh for the optics, 316 bands): 8.9 min on 16 vCPUs (AMD EPYC).", "r²SCAN single point with independent-particle optics (12 atoms, 100 k-points, 800-point k-mesh for the optics, 158 bands): 71 s on 16 vCPUs (AMD EPYC).", "r²SCAN single point with independent-particle optics (12 atoms, 48 k-points, 158 bands, k·p interpolation between the k-points): 3.0 min on 4 vCPUs (Intel Xeon).", "Together these used 3.2 vCPU-hours."]}}